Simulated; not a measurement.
{"film": "amorphous In–Ga oxide (In:Ga = 2:1)", "defect": "two H in an oxygen vacancy", "method": "Plane-wave PAW DFT in VASP 6.6.1, with the potentials In_d, Ga_d_GW, Zn, O and H, at 450 eV, in a periodic amorphous cell of about 72 metal atoms, made self-consistent at the one k-point (¼, ¼, ¼). Each run begins with a rough one in PBEsol, which in a charged cell gives a BRMIX warning, as it starts from neutral atoms. Every run is a single point at a structure that r²SCAN relaxed in our DFT code, in a cell that a learned potential had quenched. A defect's structure is a minimum from a search about one site. It needn't be the lowest there, nor its charge the stable one. The cell has one defect for about 100 O, and a uniform background cancels any charge. Its O are matched to the perfect film's by the least movement, which also names any vacant site, and a distance from the defect is from the nearest of that site and its H. r²SCAN and LAK are meta-GGAs, and HSE06 is a screened hybrid. A shift is a core electron's binding energy, as XPS sees it, less its element's mean in the perfect cell. An initial-state shift has no hole, and is that of the depth of r²SCAN's 1s level, for the metals too. A shift with the hole comes from the cost in total energy of taking an electron from one atom's O 1s, In 3d, Ga 2p or Zn 2p shell and out of the cell, while the valence electrons relax, without spin, and the atoms and the other core electrons are held. That cost less the 1s level's depth is set against its mean over eight O, or two atoms of that metal, drawn at random from the perfect cell, and the difference is added to the initial-state shift. A defect's cell is aligned with the perfect one on the levels of the half of the atoms that lie furthest from the defect. The atoms described are any hydroxyl's O, the nearest metal to any H on metal and, where electrons are trapped, the nearby metal or pair of metals whose spheres gain most s electrons in r²SCAN. Beside an H, those must also match the metals that hold the electrons in our DFT code. If that leaves no O or no metal, the most changed one is added, which is that within 4 Å whose 1s level the defect moves most, up or down. In, Ga and Zn count as bonded to O within 2.65, 2.35 and 2.5 Å, and to H within 2.45, 2.2 and 2.25, and H to O within 1.3.", "film's_making": "The film is modelled by 8 cubic, periodic and stoichiometric cells of 180 atoms, with no surface and no hydrogen of their own. A learned potential cooled each from a melt, at 10 K/ps from 1,900 to 700 K, at no pressure. r²SCAN relaxed the cells to zero pressure, though a cube keeps a shear stress of about 1 GPa, and aged them: it put a vacancy (neutral, and +2) or a proton at each O, or a hydride beside each metal atom, relaxed, undid that and relaxed again, and kept any form that was over 0.04 eV lower with no O–O or metal–metal bond. A wider search can still find lower ones. A sputtered or ALD film isn't made so, and its structure may differ.", "known_errors": "An initial-state shift can have the wrong sign beside a defect: in our first 450 or so defects, r²SCAN's hole added 0.4 to 1.0 eV at a hydroxyl, and took 0.3 to 1.0 eV from a metal with trapped electrons, 0.2 ± 0.1 from a hydride's metal and 0.1 ± 0.2 from an O beside a vacancy. Beside a charged defect that was alone, with no free carriers, the shifts would be roughly 0.2 eV higher for each positive charge and lower for each negative one, which can be 100% of them, and that isn't added. The few drawn atoms leave the zero of the shifts with a hole unsure by about 0.04 eV, or 8% of a shift of 0.5 eV. In five defects' cells, a cutoff of 600 eV or four k-points moved r²SCAN's shifts by at most 0.01 eV, or 2% of their mean size. Between gases, such shifts were within about 5% of those of PySCF with all electrons, though each metal had only two or three gases. No larger cell was tried, and no second code has repeated a film.", "lab_check": "Against hydroxyls' measured O 1s shifts in eight crystalline hydroxides and oxyhydroxides, r²SCAN's were 14% (0.16 eV) off on average, mostly too small, which passes our bar of 25%. LAK's and HSE06's were 12% off. In amorphous InGaZnO₄, ZnGa₂O₄ and ZnAl₂O₄, seven separations of O 1s from a metal's line, less the same in that metal's own oxide, were 92% (0.23 eV) off in r²SCAN, which misses that bar, though the sources themselves scatter by 0.1 to 0.3 eV. The shifts of metal–metal bonds in GaSe and InSe had the right sign and were 33% too small, but are too few for a test. No shift at a vacancy or a hydride was checked.", "series": "XPS shifts: pairs of H in oxygen vacancies in amorphous In–Ga oxide (In:Ga = 2:1)", "cell": {"name": "cell 8, site 99", "atoms_with_no_defect": "In48 Ga24 O108", "side_Å": 13.11, "film's_density_g/cm³": 6.44}, "charge": "+2", "hydrogen_is": "one H on metal and a hydroxyl", "metals_about_the_vacant_site_in_the_perfect_film": "In2Ga2", "atoms_within_4_Å_of_the_defect_or_described_below,_by_their_numbers_in_this_cell,_xyz_in_Å": "the vacant site: -0.05 0.08 -0.23; H 179: 0.00 0.00 0.00; H 180: -0.98 1.90 -1.76; O 127: -0.63 2.62 -1.20; Ga 62: 1.12 -0.92 0.80; O 122: -1.86 0.42 -2.28; In 16: -0.83 1.89 0.75; In 27: -0.93 -1.34 -1.82; O 126: 0.85 2.52 -3.50; O 173: 0.02 -2.27 1.39; In 13: -0.94 0.86 -4.26; In 43: 0.41 4.23 -2.11; O 94: 2.44 0.99 -1.06; O 120: 0.56 -0.30 -2.99; O 86: -2.86 1.67 0.38; In 2: -3.66 0.91 -1.47; O 176: 1.15 2.26 1.35; O 78: 1.36 -0.30 2.58; Ga 60: 1.75 1.12 -2.75; O 140: 2.66 -1.48 0.03; O 128: -3.92 3.04 -1.51; O 77: -2.80 1.94 -4.38; In 18: -3.15 3.68 -3.34; O 111: 0.36 -2.95 -1.48; O 119: -2.31 -2.35 -0.45; O 174: -1.15 1.44 2.81; O 108: -1.37 4.96 -3.13; Ga 58: -3.25 3.81 0.05; Ga 48: 2.61 2.33 0.19; O 104: -1.68 3.84 1.25; Ga 51: 0.92 1.73 3.18; In 11: -0.64 -3.88 0.24", "atoms": [{"line": "O 1s of atom 127", "is": "a hydroxyl's O", "neighbours_(and_how_many_O_each_metal_has)": "In at 2.09 Å (5 O), In at 2.12 Å (6 O); H at 0.981 Å", "from_the_defect_Å": 0.98, "in_the_perfect_film": "Ga at 1.87 Å (5 O), In at 2.07 Å (6 O), In at 2.07 Å (5 O)", "moved_from_there_Å": 0.34, "initial-state_shift_in_r²SCAN_eV": 0.77, "of_which_the_change_from_the_perfect_film_eV": 0.88, "shift_with_the_hole_eV": {"r²SCAN": 1.41, "LAK": 1.58, "HSE06": 1.42}}, {"line": "Ga 2p of atom 62", "is": "the nearest metal to an H on metal", "neighbours": "O at 1.81, 1.84 and 1.90 Å; H at 1.66 Å; nearest metal In at 3.06 Å", "from_the_defect_Å": 1.66, "in_the_perfect_film": "O at 1.82, 1.85, 1.85 and 1.91 Å; nearest metal In at 3.08 Å", "moved_from_there_Å": 0.05, "initial-state_shift_in_r²SCAN_eV": 0.42, "of_which_the_change_from_the_perfect_film_eV": 0.47, "shift_with_the_hole_eV": {"r²SCAN": 0.23, "LAK": 0.23, "HSE06": 0.24}}], "other_atoms_within_4_Å": {"columns": "the atom (and its neighbours), its distance from the defect in Å, its initial-state shift in r²SCAN, and the change in that from the perfect film, in eV", "rows": ["O 122 (In3) 1.80 0.39 0.62", "In 16 (5 O and 1 H, was 6 O) 2.19 0.19 0.59", "In 27 (5 O and 1 H, was 6 O) 2.30 0.51 0.61", "O 126 (In3Ga) 2.60 0.80 0.69", "O 173 (In2Ga) 2.66 -0.11 0.09", "In 13 (7 O, was 6 O) 2.71 0.23 0.23", "In 43 (6 O, was 5 O) 2.73 -0.01 0.15", "O 94 (InGa2) 2.78 0.32 0.16", "O 120 (In2Ga2) 2.85 0.41 0.02", "O 86 (In3Ga) 2.86 -0.03 0.03", "In 2 (5 O) 2.86 0.03 0.19", "O 176 (InGa2) 2.87 0.29 0.23", "O 78 (In2Ga2) 2.93 0.79 0.01", "Ga 60 (4 O, was 5 O) 3.01 0.31 0.21", "O 140 (In2Ga) 3.05 -0.08 0.11", "O 128 (In2Ga) 3.16 0.04 0.05", "O 77 (In2Ga) 3.19 -0.51 0.04", "In 18 (6 O) 3.22 -0.45 0.01", "O 111 (In3Ga) 3.30 0.32 0.13", "O 119 (In3Ga) 3.32 0.25 0.09", "O 174 (In2Ga2) 3.36 0.37 0.15", "O 108 (In4) 3.37 -0.02 -0.12", "Ga 58 (5 O) 3.47 0.04 0.04", "Ga 48 (4 O) 3.50 0.22 0.12", "O 104 (In3Ga) 3.64 0.41 0.08", "Ga 51 (6 O) 3.74 0.12 0.01", "In 11 (6 O) 3.94 -0.04 0.05"]}, "initial-state_shifts_in_r²SCAN_of_the_cell's_106_O_other_than_a_hydroxyl's": {"mean_change_from_the_perfect_film_of_the_16_within_4_Å_eV": 0.15, "greatest_eV": {"here": 1.03, "at_the_same_sites_in_the_perfect_film": 0.8}, "number_over_+0.8_eV": {"here": 2, "at_the_same_sites_in_the_perfect_film": 1}}, "rough_addition_to_the_shifts_beside_the_defect_if_it_were_alone,_with_no_background_or_free_carriers,_as_a_point_charge_in_the_film's_calculated_static_permittivity_eV": 0.35, "mean_seconds_for_one_hole_on_16_vCPUs,_with_the_last_two_starting_from_r²SCAN's_orbitals": {"the start in PBEsol": 321, "r²SCAN": 538, "LAK": 862, "HSE06": 2936}, "run_times": ["r²SCAN ground state, with core levels and field gradients, in VASP, 2 runs (180 to 181 atoms): 652 to 670 s each on 16 vCPUs (AMD EPYC, Intel Xeon).", "single points with a core hole in r²SCAN, then LAK, then HSE06, in VASP, 2 runs (181 atoms): 4,642 to 4,676 s each on 16 vCPUs (AMD EPYC).", "LAK ground state, with core levels and field gradients, in VASP (181 atoms): 1,099 s on 16 vCPUs (AMD EPYC).", "HSE06 ground state, with core levels and field gradients, in VASP (181 atoms): 3,848 s on 16 vCPUs (Intel Xeon)."]}